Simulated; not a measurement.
{"material": "amorphous SiO₂/largely crystalline HfO₂ with an oxide layer of 75% Ta and 25% Sn", "family": "dipole layers between amorphous silica and largely crystalline hafnia", "design": {"dopant": "Ta", "codopant": "Sn", "share": 25}, "added_cations_1e14_per_cm2": {"Sn": 1.81, "Ta": 5.44}, "method": "Learned potentials made this structure. NEP89 quenched the two films, and PET-MAD relaxed them, and then, with every mass set to 25 u, melted the middle of the stack at 5000 K, held it at 3200 K for 4.5 ps, cooled it to 1400 K in 9 ps and then to 100 K, and relaxed it. r²SCAN at 500 eV (PAW, Γ point, dipole correction) then relaxed it for up to 12 steps, towards 0.12 eV/Å. Atoms tagged 0 stayed where the potentials put them, and those tagged 2 moved as one body. The undoped stacks' and crystalline oxides' values were calculated beforehand in the DFT code, with the same PAW files. A threshold shift is the vacuum step of a blank, which is the same stack with a layer of HfO₂, less this stack's.", "check_against_measurements": "This method missed its check: for six elements, differences between mean shifts were 0.32 V off, where 0.25 was allowed and predicting no change gives 0.44. That supports a large change's direction, and not its size. The other quantities are unchecked. No measured shift was compared for Sn.", "limits": "There is no silicon channel, gate metal or fixed charge, and the layer was put at the interface by hand. The potentials have no explicit long-range electrostatics. PET-MAD's energies favour large dipoles more than r²SCAN's do, so it probably exaggerates differences between layers. The slab's free faces can set its gap. The melt's height is fixed by an assumed volume for each oxide, which the added thickness mostly repeats.", "note": "This is one small glass. Its step scatters from glass to glass by 0.6 to 1.2 V, depending on the layer, so only the mean of many is a prediction. A state's shares are as the DFT code divides it among the atoms, and another division would give other shares.", "zero_of_the_shifts": "The blank only adds HfO₂ to HfO₂, which should shift nothing, yet its vacuum step lies 0.26 ± 0.05 V from that of the stack with no layer, for an unknown cause. So the zero of these shifts is unsure by about that much, and those from the blank were mostly more negative than the measured ones. This layer's mean shift is negative from the blank and positive from the stack with no layer, so the calculation doesn't show which way it moves a threshold.", "threshold_shift_of_all_cells_V": {"mean": -0.155, "standard_error": 0.073, "cells": 118, "mean_from_the_stack_with_no_layer": 0.145}, "r2SCAN": {"vacuum_step_hafnia_less_silica_eV": -1.831, "slab_gap_eV": 3.378, "highest_filled_state_shares": {"Si": 0.0, "O": 0.96, "Hf": 0.01, "Ta": 0.02, "Sn": 0.01}, "lowest_empty_state_shares": {"Si": 0.0, "O": 0.36, "Hf": 0.09, "Ta": 0.53, "Sn": 0.01}, "threshold_shift_V": 0.23, "largest_force_left_eV_per_angstrom": 0.098, "dopants": {"Sn": {"effective_coordination_number": 4.65, "oxygen_bond_angstrom": 1.999, "share_of_its_oxygens_on_Si": 0.12, "share_of_its_oxygens_on_Hf": 0.5}, "Ta": {"effective_coordination_number": 4.86, "oxygen_bond_angstrom": 1.922, "share_of_its_oxygens_on_Si": 0.31, "share_of_its_oxygens_on_Hf": 0.5}}, "Si_O_Si_bridges": 42, "oxygens_on_one_Si": 12, "O_O_bonds": 0}, "structure_from_the_learned_potentials": {"cell_angstrom": [10.5, 10.5, 30.0], "elements": "Si Si Si Si O Si O O O O O O O O Si O Si O O O O Si Si O Si O Si Si O Si O Si O O Si O O Si Si O Si O O O Si O Si O O O O O O O O Si O O O Si O O O O O O Si O O O Si O O O O Hf Hf Hf O O Hf O Hf O Hf O O Hf O O Hf Hf O O Hf Hf O O Hf Hf O O O O Hf O O Hf O Hf O O Hf O O O O O O O Hf O O O O Hf Hf O O O O O Hf Hf O O O O O O O O Hf Hf Ta O O O O O O Ta O O O O Ta O O Ta O Sn O Ta O Ta O Sn O O O", "tags": "101101010100101010011001100100000010100100011100110111110010110101011110122222222111122111122121111111221112212121212212111211212211122212122222111111111111111111111111111", "positions_angstrom": [[5.504, 9.765, 12.876], [0.029, 0.477, 6.447], [5.402, 2.328, 12.208], [1.247, 1.017, 10.048], [0.359, 4.674, 5.808], [9.013, 2.194, 11.18], [9.82, 3.483, 7.83], [9.508, 2.351, 12.692], [0.684, 6.24, 8.017], [6.69, 9.264, 11.878], [0.181, 1.954, 5.795], [3.672, 9.9, 8.099], [10.385, 7.321, 10.515], [10.15, 7.222, 5.818], [4.723, 3.87, 9.721], [7.643, 7.976, 5.896], [10.304, 6.138, 9.38], [6.54, 6.491, 7.694], [8.519, 3.264, 5.527], [3.453, 9.297, 10.572], [4.19, 8.729, 12.927], [5.299, 6.483, 8.706], [2.772, 0.63, 7.497], [1.966, 1.649, 14.03], [7.155, 10.263, 10.661], [7.267, 3.893, 7.749], [9.726, 9.904, 8.968], [2.476, 2.245, 12.623], [4.418, 3.445, 8.198], [9.18, 8.419, 6.323], [9.658, 9.838, 5.647], [4.358, 3.107, 6.628], [4.987, 6.878, 5.616], [2.139, 1.494, 8.726], [2.378, 1.236, 15.625], [1.559, 10.446, 6.655], [3.071, 6.715, 11.435], [0.732, 6.16, 6.387], [6.57, 6.749, 6.106], [5.845, 10.388, 9.665], [3.713, 6.039, 6.278], [9.44, 8.628, 7.942], [3.912, 6.239, 7.882], [5.456, 2.772, 10.628], [4.554, 9.423, 9.387], [1.508, 8.574, 12.24], [8.556, 4.02, 8.704], [9.779, 0.637, 7.891], [0.281, 9.043, 17.221], [3.469, 2.142, 16.464], [2.232, 6.563, 5.886], [10.348, 1.773, 10.316], [5.511, 5.295, 9.771], [0.814, 6.041, 12.742], [8.434, 3.363, 10.174], [0.26, 7.522, 12.125], [7.074, 5.351, 5.456], [8.817, 5.601, 9.027], [0.896, 1.467, 16.19], [9.993, 3.36, 6.218], [0.623, 4.942, 10.162], [3.962, 2.83, 12.774], [3.708, 4.437, 5.93], [0.674, 9.992, 9.73], [3.584, 1.677, 6.539], [2.182, 1.242, 11.371], [7.146, 3.866, 6.124], [3.269, 4.156, 10.368], [5.207, 7.952, 9.323], [7.728, 1.17, 11.187], [3.056, 8.314, 11.798], [5.812, 2.971, 5.894], [0.573, 2.895, 20.782], [0.602, 6.709, 24.491], [7.605, 6.709, 24.484], [4.104, 0.09, 23.014], [5.854, 2.755, 24.114], [7.604, 0.092, 23.015], [5.854, 4.225, 22.721], [9.356, 6.754, 22.528], [9.353, 2.754, 24.121], [6.147, 8.527, 19.568], [4.2, 9.559, 19.278], [5.878, 3.213, 18.509], [0.445, 9.592, 19.141], [5.855, 6.753, 22.528], [9.355, 4.225, 22.73], [2.409, 6.791, 20.332], [0.53, 0.356, 20.88], [4.069, 5.563, 20.825], [7.541, 9.855, 18.944], [7.605, 5.34, 23.011], [7.6, 3.902, 24.541], [7.57, 2.972, 20.448], [0.604, 5.342, 23.017], [7.652, 4.37, 18.818], [3.96, 2.734, 19.995], [4.72, 9.476, 17.344], [10.092, 2.025, 14.647], [2.289, 1.606, 20.385], [0.635, 5.489, 20.908], [3.08, 10.291, 15.403], [2.351, 1.506, 22.532], [2.353, 9.478, 22.73], [9.273, 1.729, 20.427], [2.32, 0.055, 19.044], [5.806, 0.519, 18.965], [0.602, 0.092, 23.017], [5.856, 1.502, 22.531], [5.689, 6.776, 20.419], [2.35, 6.756, 22.533], [8.346, 2.286, 15.444], [4.104, 5.341, 23.012], [6.156, 5.904, 18.644], [4.106, 6.707, 24.487], [3.186, 7.587, 15.672], [9.353, 9.477, 22.725], [4.105, 3.9, 24.54], [4.088, 0.395, 20.909], [5.855, 9.474, 22.724], [5.808, 1.907, 20.346], [7.636, 0.4, 20.851], [7.591, 5.842, 20.8], [0.603, 1.46, 24.492], [1.738, 5.586, 18.71], [9.472, 6.847, 20.441], [2.354, 2.754, 24.117], [7.877, 9.595, 16.995], [7.602, 9.151, 24.542], [0.601, 9.152, 24.542], [8.952, 8.471, 19.497], [3.803, 5.264, 17.206], [3.914, 3.33, 17.936], [2.353, 8.004, 24.118], [4.105, 9.149, 24.541], [0.604, 3.902, 24.544], [9.473, 3.12, 18.788], [7.604, 1.459, 24.491], [0.755, 8.023, 20.409], [4.103, 1.458, 24.486], [2.354, 4.227, 22.728], [9.353, 1.505, 22.534], [5.854, 8.003, 24.114], [9.353, 8.003, 24.114], [0.5, 4.159, 19.328], [9.492, 5.533, 18.952], [9.175, 7.27, 15.656], [0.922, 6.142, 15.978], [9.387, 0.428, 18.9], [3.973, 8.074, 20.64], [5.157, 0.719, 12.288], [9.362, 9.102, 15.988], [1.923, 3.002, 18.667], [8.462, 9.685, 9.924], [8.219, 5.296, 14.061], [9.705, 10.383, 14.72], [4.528, 8.994, 15.618], [5.821, 9.847, 14.448], [6.596, 2.927, 13.048], [2.352, 6.595, 17.008], [1.61, 3.602, 12.443], [7.227, 3.707, 14.765], [10.422, 4.099, 14.738], [9.938, 5.901, 14.445], [7.612, 4.71, 16.833], [1.998, 5.074, 11.379], [9.618, 7.633, 13.211], [5.875, 5.772, 16.611], [5.791, 7.516, 15.832], [5.447, 4.317, 15.348], [2.69, 7.884, 18.47]]}, "structure_after_r2SCAN": {"cell_angstrom": [10.5, 10.5, 30.0], "elements": "Si Si Si Si O Si O O O O O O O O Si O Si O O O O Si Si O Si O Si Si O Si O Si O O Si O O Si Si O Si O O O Si O Si O O O O O O O O Si O O O Si O O O O O O Si O O O Si O O O O Hf Hf Hf O O Hf O Hf O Hf O O Hf O O Hf Hf O O Hf Hf O O Hf Hf O O O O Hf O O Hf O Hf O O Hf O O O O O O O Hf O O O O Hf Hf O O O O O Hf Hf O O O O O O O O Hf Hf Ta O O O O O O Ta O O O O Ta O O Ta O Sn O Ta O Ta O Sn O O O", "tags": "101101010100101010011001100100000010100100011100110111110010110101011110122222222111122111122121111111221112212121212212111211212211122212122222111111111111111111111111111", "positions_angstrom": [[5.414, 9.87, 12.831], [0.029, 0.477, 6.447], [5.224, 2.349, 12.183], [1.199, 1.05, 10.025], [0.359, 4.674, 5.808], [8.95, 2.22, 11.14], [9.82, 3.483, 7.83], [9.403, 2.482, 12.64], [0.684, 6.24, 8.017], [6.63, 9.315, 11.907], [0.181, 1.954, 5.795], [3.672, 9.9, 8.099], [10.376, 7.404, 10.414], [10.15, 7.222, 5.818], [4.64, 3.922, 9.712], [7.643, 7.976, 5.896], [10.289, 6.161, 9.354], [6.54, 6.491, 7.694], [8.519, 3.264, 5.527], [3.441, 9.32, 10.567], [4.07, 8.867, 12.964], [5.299, 6.483, 8.706], [2.772, 0.63, 7.497], [1.646, 1.748, 13.994], [7.14, 10.263, 10.655], [7.267, 3.893, 7.749], [9.726, 9.904, 8.968], [2.288, 2.307, 12.63], [4.418, 3.445, 8.198], [9.18, 8.419, 6.323], [9.658, 9.838, 5.647], [4.358, 3.107, 6.628], [4.987, 6.878, 5.616], [2.139, 1.494, 8.726], [2.004, 1.427, 15.593], [1.559, 10.446, 6.655], [3.015, 6.789, 11.516], [0.732, 6.16, 6.387], [6.57, 6.749, 6.106], [5.856, 10.366, 9.631], [3.713, 6.039, 6.278], [9.44, 8.628, 7.942], [3.912, 6.239, 7.882], [5.311, 2.804, 10.626], [4.55, 9.419, 9.382], [1.426, 8.673, 12.208], [8.556, 4.02, 8.704], [9.779, 0.637, 7.891], [-0.305, 9.242, 16.981], [2.99, 2.483, 16.37], [2.232, 6.563, 5.886], [10.288, 1.79, 10.288], [5.496, 5.302, 9.775], [0.628, 6.151, 12.664], [8.366, 3.382, 10.16], [0.169, 7.637, 12.027], [7.074, 5.351, 5.456], [8.817, 5.601, 9.027], [0.502, 1.563, 16.137], [9.993, 3.36, 6.218], [0.578, 4.978, 10.166], [3.801, 2.786, 12.832], [3.708, 4.437, 5.93], [0.667, 10.011, 9.732], [3.584, 1.677, 6.539], [2.077, 1.3, 11.375], [7.146, 3.866, 6.124], [3.195, 4.269, 10.359], [5.187, 7.944, 9.34], [7.69, 1.179, 11.168], [2.98, 8.392, 11.807], [5.812, 2.971, 5.894], [-0.068, 3.337, 20.51], [-0.068, 7.157, 24.182], [6.936, 7.156, 24.175], [3.435, 0.538, 22.705], [5.185, 3.202, 23.805], [6.935, 0.54, 22.706], [5.185, 4.673, 22.413], [8.687, 7.201, 22.22], [8.684, 3.202, 23.812], [5.579, 9.021, 19.56], [3.564, 9.934, 18.986], [5.236, 3.699, 18.333], [-0.255, 10.038, 18.813], [5.186, 7.2, 22.22], [8.686, 4.673, 22.421], [1.783, 7.224, 20.03], [-0.146, 0.795, 20.56], [3.42, 5.994, 20.514], [6.839, 10.259, 18.596], [6.936, 5.787, 22.702], [6.931, 4.35, 24.233], [6.942, 3.414, 20.205], [-0.065, 5.789, 22.708], [7.05, 4.824, 18.637], [3.306, 3.158, 19.794], [4.543, 9.45, 17.248], [9.733, 2.227, 14.616], [1.644, 1.997, 20.085], [-0.0, 5.932, 20.603], [2.848, 10.554, 15.476], [1.682, 1.953, 22.223], [1.684, 9.926, 22.421], [8.618, 2.152, 20.114], [1.687, 0.428, 18.756], [5.122, 0.967, 18.616], [-0.067, 0.54, 22.708], [5.187, 1.95, 22.222], [5.059, 7.208, 20.114], [1.681, 7.204, 22.224], [7.999, 2.528, 15.411], [3.435, 5.788, 22.704], [5.582, 6.392, 18.315], [3.437, 7.154, 24.178], [2.812, 7.912, 15.428], [8.684, 9.924, 22.416], [3.436, 4.347, 24.231], [3.442, 0.807, 20.605], [5.186, 9.922, 22.416], [5.181, 2.313, 20.056], [6.954, 0.863, 20.521], [6.951, 6.249, 20.494], [-0.066, 1.907, 24.183], [1.191, 5.969, 18.419], [8.842, 7.319, 20.134], [1.685, 3.202, 23.808], [7.341, 9.787, 16.724], [6.933, 9.598, 24.233], [-0.068, 9.6, 24.234], [8.309, 8.961, 19.26], [3.283, 5.617, 16.895], [3.277, 3.76, 17.78], [1.684, 8.452, 23.809], [3.436, 9.597, 24.232], [-0.065, 4.35, 24.235], [8.835, 3.568, 18.534], [6.935, 1.907, 24.182], [0.127, 8.449, 20.04], [3.434, 1.905, 24.177], [1.685, 4.674, 22.419], [8.684, 1.953, 22.226], [5.185, 8.45, 23.805], [8.684, 8.451, 23.806], [-0.12, 4.59, 19.059], [8.886, 5.998, 18.662], [8.625, 7.436, 15.37], [0.463, 6.525, 15.706], [8.695, 0.875, 18.559], [3.328, 8.51, 20.378], [5.027, 0.743, 12.122], [8.808, 9.273, 15.712], [1.272, 3.38, 18.407], [8.468, 9.685, 9.942], [7.874, 5.424, 13.787], [9.24, 10.594, 14.526], [4.28, 9.217, 15.456], [5.649, 10.112, 14.404], [6.422, 2.913, 13.032], [1.88, 6.994, 16.731], [1.508, 3.712, 12.461], [6.877, 3.928, 14.669], [10.06, 4.317, 14.694], [9.551, 6.096, 14.241], [7.087, 4.999, 16.626], [1.924, 5.163, 11.404], [9.438, 7.814, 13.002], [5.334, 5.994, 16.308], [5.427, 7.668, 15.396], [5.029, 4.539, 15.03], [2.199, 8.274, 18.183]]}, "run_times": ["melt and quench of 2 cells with the learned potential PET-MAD, 64 runs (171 atoms): 2,475 to 5,397 s each on 4 vCPUs (AMD EPYC, Intel Xeon).", "r²SCAN relaxation, 128 runs (171 atoms): 139 to 2,448 s each on 16 vCPUs (AMD EPYC, Intel Xeon).", "HSE06 single point, 4 runs (171 atoms): 484 to 1,053 s each on 16 vCPUs (AMD EPYC, Intel Xeon)."]}